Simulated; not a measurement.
{"formula": "RhTaO4", "space_group": "I4_1md", "property": "quasiparticle band gap", "method": {"name": "G₀W₀ from r²SCAN, without phonons or spin–orbit coupling, but for the values that name the coupling", "program": "dft", "known_error": "In our tests on nine compounds of Fe, Co, Ni, Ru or Pt without moments, whose gaps are under 3 eV, G₀W₀ from r²SCAN missed the measured gap by 0.25 eV on average, and was usually too wide."}, "notes": ["For the gap with spin–orbit coupling, each band edge is moved as the coupling moves it in r²SCAN.", "Excitons absorb light below this gap: by some tens of meV in a covalent semiconductor, by up to several tenths of an eV in an oxide, and by 1 to 4 eV where molecular ions or separate groups, such as NO₂⁻ or VO₄³⁻, hold them.", "The DFT code gives the quasiparticle levels, and our own scripts extrapolate them in plane waves and k-points and interpolate them onto a denser mesh of k-points.", "Coordinates of k are in the reciprocal axes of the conventional cell."], "caution": "The crystal's structure or ground state is in some doubt; see the notes after the results.", "values": {"band_gap_eV": 2.26, "gap_type": "indirect, but nearly direct", "valence_top_at": "near k = (0, 0, 0.68)", "conduction_bottom_at": "near k = (0, 0, 0.8)", "least_direct_gap_eV": 2.29, "least_direct_gap_at": "near k = (0, 0, 0.73)", "numerical_error_eV": 0.06, "quasiparticle_weight_at_valence_top": 0.72, "quasiparticle_weight_at_conduction_bottom": 0.75, "gap_between_the_same_states_in_r²SCAN_eV": 1.34, "gap_between_the_same_states_with_bare_exchange_eV": 11.5, "band_gap_with_spin_orbit_eV": 2.23, "conduction_bottom_with_spin_orbit_at": "near k = (0.06, 0.06, 0.79)", "least_direct_gap_with_spin_orbit_eV": 2.27}, "structure": {"cell": {"a": 6.681, "c": 6.031}, "sites": [["Rh", "4a", 0, 0, 0], ["Ta", "4a", 0, 0, 0.4871], ["O", "8b", 0, 0.1972, 0.7416], ["O", "8b", 0, 0.2016, 0.2599]], "relaxed_in": "r²SCAN", "starting_structure": "a calculated one from the Materials Project"}, "ground_state": {"method": "r²SCAN", "program": "dft", "energy_above_hull_meV_per_atom": 12, "band_gap_eV": 1.34, "band_gap_with_spin_orbit_eV": 1.32, "magnetic_order": "none"}, "notes_on_the_results": {"notes": ["At their nearest, the two edges' k-points lie 0.12 Å⁻¹ apart.", "On 128 k-points, with the screening and the empty bands cut off at 100 eV, G₀W₀'s gap is an unconverged 2.11 eV. Extrapolating the mesh, from 64 and 128 points, changes that by 0.00 eV. Extrapolating the basis, by runs with harder PAW files and cutoffs of up to 260 eV on a coarser mesh, and by a remainder that is fitted to higher cutoffs in small cells, changes it by +0.15 eV. An edge lies between the mesh's points, where the correction is interpolated. The numerical error is about ±0.06 eV, mostly from the basis.", "The remaining notes are on the crystal's structure and ground state.", "The crystal lies 12 meV per atom above another structure of this formula, one from our own calculations in space group P-42_1m."]}, "run_times": {"this_property": ["G₀W₀@r²SCAN quasiparticle energies with their ground state, 5 runs (12 atoms): from 7 s (4 k-points, 360 bands, 100 eV screening cutoff) to 57 s (4 k-points, 1,349 bands, 260 eV screening cutoff) on 4 vCPUs (AMD EPYC), summing to 2.1 min.", "G₀W₀@r²SCAN quasiparticle energies with their ground state (12 atoms, 128 k-points, 360 bands, 100 eV screening cutoff): 22 s on 16 vCPUs (AMD EPYC).", "r²SCAN single point with band energies, 2 runs (12 atoms, 4×4×4 k-mesh): 6 s (bands at 19 k-points) and 6 s (bands at 3 k-points) on 4 vCPUs (AMD EPYC).", "r²SCAN+SOC single point with band energies (12 atoms, 4×4×4 k-mesh, with a search for the band edges over many further k-points): 8 s on 16 vCPUs (AMD EPYC).", "Together these used 17 vCPU-minutes."]}}